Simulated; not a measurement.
{"formula": "La3Ge5", "space_group": "Fdd2", "property": "orbital make-up of the electronic states", "method": {"name": "r²SCAN, with Löwdin's projections of the states", "program": "our DFT code", "known_error": "In our tests on 61 crystals, our DFT code and VASP agreed within 0.05 eV on a centre and 1 point on a share nine times in ten, but another choice of orbitals often changes a share by 10 to 60% of itself, and typically moves a centre by 0.1 eV, or by 0.3 for an early metal's d and 0.7 for a metal's p."}, "notes": ["Our DFT code projects the states on free atoms' orbitals, made orthogonal by Löwdin's method, and our own script averages over energy, so counts and shares are approximate.", "A shell's centre is the mean energy of the middle 80% of its filled states, over all its element's atoms, and its marks are the means around their 10% and 90% points. Its count includes its share of the bonds, so a formally empty shell has one too.", "Energies are from the Fermi level, and states are counted down to −12 eV, or −17 for La 5d, Ge 4s and Ge 4p. A shell may have gaps between its marks, so its centre is a mean and needn't be a level. Weight in a distant band can pull a mark far out, and the centre too.", "Densities of states are of both spins, and are converged to about 5%, except beside narrow peaks and in dips. Those at the Fermi level are averaged over about 0.1 eV, so beside a steep edge they take in its tail.", "The rest of the states lies in shells that aren't named, such as most elements' outer s, or in no orbital, as between the atoms. Most metals' empty p shells aren't projected on, so their neighbours' counts and shares take in part of that weight.", "The d shell of La is wide enough to take in part of the neighbours' states, so its weight in the filled states and at the Fermi level can be too high.", "The f shell of La is empty in the free atom, so its count is mixed in from other states, and its weight in the filled states and at the Fermi level depends much on the projection."], "values": {"filled_shells": {"La 5d": {"electrons_per_atom": 2.1, "centre_eV": -2.38, "lower_mark_eV": -8.1, "upper_mark_eV": -0.5}, "La 4f": {"electrons_per_atom": 0.2, "centre_eV": -1.71, "lower_mark_eV": -5.7, "upper_mark_eV": -0.2}, "Ge 4s": {"electrons_per_atom": 1.3, "centre_eV": -8.55, "lower_mark_eV": -10.8, "upper_mark_eV": -4.3}, "Ge 4p": {"electrons_per_atom": 2.7, "centre_eV": -2.75, "lower_mark_eV": -6.9, "upper_mark_eV": -1.0}}, "states_at_the_fermi_level_per_eV_per_atom": 0.5, "mean_states_per_eV_per_atom_in_ranges_from_the_fermi_level": {"−1.5 to 0 eV": 0.45, "−0.3 to 0 eV": 0.39, "0 to 0.3 eV": 0.44, "0 to 1.5 eV": 0.57}, "shares_at_the_fermi_level_percent": {"La 5d": 54, "Ge 4p": 30, "La 4f": 7, "Ge 4s": 4, "the rest": 4}, "states_at_the_fermi_level_per_eV_per_atom_of_its_element": {"La 5d": 0.72, "La 4f": 0.091, "Ge 4s": 0.035, "Ge 4p": 0.24}}, "structure": {"cell": {"a": 6.11, "b": 18.27, "c": 14.384}, "sites": [["La", "8a", 0, 0, 0], ["La", "16b", 0.0048, 0.168, 0.4949], ["Ge", "8a", 0, 0, 0.5672], ["Ge", "16b", 0.0212, 0.1619, 0.9145], ["Ge", "16b", 0.0215, 0.3257, 0.5867]], "relaxed_in": "r²SCAN", "starting_structure": "a calculated one from the Materials Project"}, "ground_state": {"method": "r²SCAN", "program": "our DFT code", "energy_above_hull_meV_per_atom": 0, "magnetic_order": "none"}, "notes_on_the_results": {"notes": ["Within 1.5 eV of the Fermi level the density of states, per eV and atom and averaged over about 0.1 eV, is highest (1.02) at the upper end of that range. Within 1.5 eV of the Fermi level it is lowest (0.25) at −0.35 eV."]}, "run_times": {"this_property": ["Our DFT code, r²SCAN single point with density of states (16 atoms, 7×7×7 k-mesh, 12×12×12 k-mesh for the density of states): 4.0 min on 16 vCPUs (AMD EPYC)."]}}